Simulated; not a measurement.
{"formula": "AgZnScF6", "space_group": "P-31c", "property": "lattice thermal conductivity", "of": {"temperature_K": 600}, "method": {"name": "the phonons' Boltzmann equation with three-phonon, four-phonon and isotope scattering, and wave-like tunnelling between branches, on forces from r²SCAN", "program": "The DFT code, phono3py 4.13 and FourPhonon 1.3, with our own scripts for the force constants", "known_error": "In our tests near 300 K, some in PBEsol, crystals that were too anharmonic for this method or had imaginary modes came out at 0.3 to 4 times the measured value."}, "notes": ["The crystal is taken as perfectly ordered, and any mixing of its elements on one kind of site, as in a solid solution, would usually lower the conductivity, and greatly if their masses differ widely.", "Wavevectors q are in the reciprocal axes of the conventional cell.", "The remaining notes are on the crystal's structure and ground state.", "r²SCAN puts Cu's and Ag's filled d levels too high, so such a compound's gap is typically 1 to 2 eV too narrow, and can close."], "caution": "Some of these results are doubtful; see the notes after them.", "values": {"conductivity_W_per_m_K": null}, "structure": {"cell": {"a": 5.444, "c": 10.007}, "sites": [["Ag", "2b", 0, 0, 0], ["Zn", "2c", "1/3", "2/3", 0.25], ["Sc", "2d", "2/3", "1/3", 0.25], ["F", "12i", 0.0014, 0.3727, 0.642]], "relaxed_in": "r²SCAN", "starting_structure": "a calculated one from the Alexandria database"}, "ground_state": {"method": "r²SCAN", "program": "dft", "energy_above_hull_meV_per_atom": 49, "magnetic_order": "none"}, "notes_on_the_results": {"notes": ["The conductivity isn't settled, since in displacements as large as thermal motion's at 600 K the cubic forces are 33.1% of the harmonic ones, and we trust force constants of the lattice at rest only up to 30%. The fitted force constants give no imaginary phonon.", "Its phonons' widths are on average 14.9% of their frequencies, where we trust this perturbation theory only up to 8%. Without four-phonon scattering, whose calculated rates are unsure once they are so high, the mean width would be 9.5%. The solution itself came to 0.99 W/(m K), as a mean over directions. That and the figures below may be far off, and count as no values. In our tests, crystals that were too anharmonic mostly came out at 0.4 to 0.9 times their measured conductivities, but CuI at 4 times. The force constants were fitted to the forces in 78 randomly displaced supercells, with Born charges found by perturbation theory with r²SCAN.", "By direction, the solution came to 1.14 W/(m K) in the plane of a and b, and 0.68 along c.", "The heat capacity is 2.80 MJ/(m³ K). In displacements as large as classical thermal motion's, the cubic forces are 33% of the harmonic ones. The strongest bonds set that figure, which says little of a loosely held atom. Over all the modes, most of which carry little heat, the phonons' widths are on average 14.9% of their frequencies, and would be 9.5% without four-phonon scattering. Four-phonon collisions make 32% of the scattering of those that carry the heat.", "Half of the heat is carried by phonons below 43 cm⁻¹, and nine tenths below 377, in a spectrum that reaches 556. Half is carried by free paths of over 1.5 nm, in modes that hold 2.1% of the heat capacity. Half is carried by phonons that are faster than 1.7 km/s, and half by those that live longer than 1.1 ps. These medians follow whichever modes still carry the heat, so more scattering can raise them.", "By frequency, in steps of 50 cm⁻¹ from zero, the shares of the heat are 55, 18, 8, 5, 3, 1, 1, 2, 3 and 3%, with 3% above 500. By branch, counted from the lowest at each wavevector, the first 6 carry 15, 21, 13, 11, 4 and 2%, and the other 48 together 34%.", "These are the 8 modes with the largest shares of the heat on this mesh of 405 wavevectors, each with its number of equivalent wavevectors, its frequency, speed and lifetime, and their joint share: branch 3 at q = (1/9, 0, 0), ×6, 38 cm⁻¹, 4.7 km/s, 2.9 ps, 6.5%; branch 2 at q = (1/9, 0, 1/5), ×12, 20 cm⁻¹, 2.2 km/s, 6.5 ps, 5.3%; branch 4 at q = (1/9, 0, 1/5), ×12, 43 cm⁻¹, 4.2 km/s, 1.6 ps, 4.6%; branch 1 at q = (1/9, 0, 1/5), ×12, 17 cm⁻¹, 1.8 km/s, 6.6 ps, 3.4%; branch 2 at q = (1/9, 0, 0), ×6, 18 cm⁻¹, 2.3 km/s, 6.4 ps, 3.4%; branch 1 at q = (1/9, 0, 0), ×6, 12 cm⁻¹, 1.4 km/s, 10 ps, 2.1%; branch 3 at q = (0, 0, 1/5), ×2, 21 cm⁻¹, 3.0 km/s, 6.6 ps, 1.9%; branch 1 at q = (1/9, 0, 2/5), ×12, 24 cm⁻¹, 1.5 km/s, 4.5 ps, 1.4%. The modes nearest Γ also stand for the longer waves that the mesh misses, so their shares, and those of the lowest frequencies, depend on the mesh. The four-phonon rates are sampled at random, so the lifetime and share of a mode that is scattered mostly that way can be far off.", "It would be 23% higher without four-phonon scattering, the same with one isotope of each element, and the same by relaxation times. Tunnelling between modes gives 56% of it, or 0.55 W/(m K), which is left out of the shares of the heat above. Our own correction for the longest sound waves, which phono3py's mesh samples poorly, gives 5% of the conductivity. In grains of 100 nm, whose walls scatter every phonon, it is 0.96 W/(m K), or 97% as much. That includes 0.55 W/(m K) of tunnelling, which was calculated again with the walls' scattering added to the modes' widths. Of the heat in those grains, tunnelling aside, half is carried below 47 cm⁻¹ and nine tenths below 382, and the lowest three branches carry 47%. With tunnelling, the conductivity within such a grain is 1.11 W/(m K) along a, 1.11 along b and 0.66 along c. Tunnelling isn't calculated again for the mean values without four-phonon scattering and with one isotope of each element, but is held at 0.55 W/(m K).", "By the fitted force constants, the lowest optical mode at Γ is 50 cm⁻¹, moving the atoms mostly perpendicular to c, with 52% of its kinetic energy on F, 29% on Zn and 19% on Sc; and the lowest mode of the waves that double the cell, at M, is 28 cm⁻¹, moving the atoms mostly perpendicular to c, with 61% of its kinetic energy on Ag, 17% on F, 11% on Sc and 11% on Zn. Under 40 cm⁻¹ the fit can be off by tens of cm⁻¹, and can hide a weak instability. A mode can be low because its atoms are heavy, so these shares needn't show which atom is held most loosely.", "At 600 K its phonons are strongly damped. Heat then also shifts their frequencies, which is left out, and can change the value by a third or more.", "A separate calculation of its harmonic spectrum, by frozen waves, found no imaginary mode at its own wavevectors."]}, "run_times": {"this_property": ["Drawing of randomly displaced supercells: 2 s on 4 vCPUs (AMD EPYC).", "r²SCAN single point, 76 runs: from 7 s (54 atoms, 2×2×2 k-mesh) to 21 s (90 atoms, 6 k-points) on 16 vCPUs (AMD EPYC), summing to 17 min.", "r²SCAN single point, 6 runs (54 atoms, 6 k-points): 22 to 25 s each on 4 vCPUs (AMD EPYC), summing to 2.3 min.", "r²SCAN DFPT permittivity and Born charges with their ground state (18 atoms, 48 k-points, further k-points of its own for the field's response): 20 s on 16 vCPUs (AMD EPYC).", "phono3py and FourPhonon, phonon Boltzmann transport with three-phonon scattering and randomly sampled four-phonon processes, after a fit of force constants to given forces (18 atoms, 405 three-phonon q-points): 3.2 min on 16 vCPUs (AMD EPYC).", "Together these used 5.5 vCPU-hours."]}}